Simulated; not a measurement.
{"formula": "CaZnO2", "space_group": "Pna2_1", "property": "point defect", "of": {"defect": "interstitial Zn"}, "method": {"name": "r²SCAN supercell at one k-point, searched from several starting structures in PBEsol, relaxed in VASP, given its energies by single points in our DFT code, corrected for its size, and set against HSE06's band edges", "program": "VASP 6.6.1 for the supercells' structures, with our DFT code for their energies, our DFT code for the band edges and the permittivity, and pydefect 0.10.1 for the correction", "known_error": "This sort of defect wasn't checked systematically, but donors' levels deeper than 0.1 eV were 0.4 eV from measured ones on average, and anion vacancies' 0.6 eV; formation energies were 0.5 eV off for Schottky and Frenkel pairs, nearly all in halides, and a like calculation of neutral oxygen vacancies was 0.8 eV off. All those tests but the oxygen vacancies' had VASP's energies for the supercells, and not our DFT code's. The cells weren't relaxed again in our DFT code, which would usually change the energies only slightly."}, "notes": ["Charges from +2 to 0 were calculated, in a supercell of 64 atoms whose images lie 10.3 Å apart. There, at one mean-value k-point, away from Γ, VASP relaxed seven defect structures with PBEsol, and then, with r²SCAN, the best at each charge that the defect held. A relaxation stops, often at its first step in the second functional, once it is predicted to gain under 4 meV more in the first or 8 meV in the second, and that gain is counted. One that runs out of steps may have up to 50 meV left. The size correction (after Kumagai and Oba) uses a static permittivity of 7.2 to 11.1 by axis.", "Only its likeliest places were calculated, so a lower one may have been missed. Only the nearest neighbours are listed, so longer bonds may be left out. HSE06 often makes so wide a gap too narrow, by a few tenths of an eV or, in the widest, by over 2 eV, so levels may lie further from one edge or both than is given, and one just inside the true gap may be missed. The edges' error also passes into the formation energies of charged states, and of those with a shallow or localised carrier.", "The remaining notes are on the crystal's structure and ground state.", "The gap in r²SCAN is typically 20 to 30% too narrow, by our tests."], "caution": "Some of these results are doubtful; see the notes after them.", "structure": {"cell": {"a": 6.136, "b": 7.158, "c": 5.151}, "sites": [["Ca", "4a", 0.1047, 0.1218, 0], ["Zn", "4a", 0.0729, 0.6293, 0.019], ["O", "4a", 0.047, 0.6073, 0.4016], ["O", "4a", 0.1031, 0.1405, 0.4508]], "relaxed_in": "r²SCAN", "starting_structure": "a calculated one from the Alexandria database"}, "values": {"host_band_gap_eV": 3.84, "stable_charges": null, "transition_levels": [{"charges": "+2/+1", "above_valence_band_eV": null, "below_conduction_band_eV": null}, {"charges": "+1/0", "above_valence_band_eV": null, "below_conduction_band_eV": null}], "formation_energy_with_fermi_level_at_valence_band_top_eV": {"+2": -3.1, "+1": null, "0": 3.03}, "formation_energy_with_fermi_level_in_mid_gap_eV": 0.74, "growth_for_these_energies": {"favours_the_defect": "most", "chemical_potentials_from_elements_at_0_K_eV": {"Zn": 0.0}, "in_equilibrium_with": ["the phases into which the crystal would decompose, in its place", "elemental Zn"]}, "opposite_growth": {"chemical_potentials_from_elements_at_0_K_eV": {"Zn": -2.17}, "in_equilibrium_with": ["the phases into which the crystal would decompose, in its place", "O₂ gas at 1000 K and 1 bar", "solid ZnO from the Materials Project"], "adds_to_formation_energy_eV": 2.17}, "unpaired_electrons": {"+2": 0, "+1": 1, "0": 0}}, "ground_state": {"method": "r²SCAN", "program": "our DFT code", "energy_above_hull_meV_per_atom": 91, "magnetic_order": "none"}, "notes_on_the_results": {"notes": ["Aligned by the mean electrostatic potential, HSE06's valence-band top lies 0.80 eV below r²SCAN's, and its conduction-band bottom 0.34 eV above r²SCAN's, whose gap is 2.71 eV with the supercell's settings. Unless it is said below, a deep level stays put while those edges move, so its depth changes by that edge's shift.", "The formation energies and levels are from single points in our DFT code with r²SCAN, at the same k-point, on the structures that VASP relaxed: the perfect cell's and the defect's at charges of +2, +1 and 0, and also as the trapped electron distorts it. The elements' energies are our DFT code's too, as the chemical potentials are. The structures, the spins, the orbitals that decide which states count and the relaxation that follows a capture are VASP's. So are r²SCAN's own gap and band edges above.", "At a charge of +2, it has 4 O at 1.97 to 2.03 Å, and one O atom has moved 0.7 Å towards it. At a charge of 0, it has 3 O at 1.97 to 2.29 Å and 1 Zn at 2.36 Å, and one O atom has moved 0.8 Å off its site. At a charge of +1 the defect has the localised electron. 30% of its orbital is on one Zn, with 28% in all on three O nearby. The Zn's 4 bonds to O, of 1.97 to 2.03 Å, change by between −0.01 and +1.04 Å. The Zn moves 0.41 Å relative to those neighbours.", "These energies put the crystal 91 meV per atom above its competing phases of other formulas, so it is taken as level with them, which narrows the chemical potentials' range or fixes them.", "The following capture's numbers are only for information, and aren't settled, since the energy of one of its two charges isn't. At a charge of +1 the defect can capture a hole from the valence-band top, which frees 3.03 eV. The atoms then move, by 6.9 amu^½ Å in mass-weighted distance, and give 1.60 eV to phonons, so the emission peaks at 1.43 eV. Of that relaxation, 0.49 eV is the correction for the cell's size, mostly for the ions' polarisation beyond it. The motion and its forces are only those within the cell. By the forces that set off that motion, the phonons' mean energy is 39 meV, and so the Huang–Rhys factor is 41. That makes the band 0.59 eV wide at half its height in the cold, and 0.74 eV at 300 K. The two states' parabolas cross 0.32 eV up, which is the classical barrier to capture without light. Any error in HSE06's gap passes into these energies.", "No run was made at a negative charge, since the search stops where PBEsol shows no level of the defect's own for more electrons, so such a state isn't ruled out.", "At a charge of +1 the electron is loosely trapped. In our tests such ones came out up to 1.1 eV deeper than in HSE06, so that charge's energy and levels aren't settled.", "These numbers aren't settled, and are only for information. The charges that came out stable are +2, +1 and 0. With the Fermi level at the valence-band top, the formation energy came out at −0.07 eV at a charge of +1. A localised carrier's energy is from an orbital of the distorted cell without it, and moves with its band edge from r²SCAN to HSE06. Counted from the valence-band top, the runs put the level (+2/+1) at 3.03 eV and the level (+1/0) at 3.10 eV.", "O₂ is taken as no richer than at 1000 K and 1 bar, and all else is at 0 K. With the Fermi level less than 1.55 eV above the valence-band top its energy is below zero, so it would form until it had pushed the Fermi level back. No growth is in equilibrium with so unstable a crystal. Its own atoms' chemical potentials are on average 0.09 eV higher than those that are used, and one element's may be many times that, which would shift the formation energies, but not the levels.", "The remaining notes are on the crystal's structure and ground state.", "Another structure of this formula, one built by analogy with a form of SrZnO₂, in space group Pnma, lies 57 meV per atom below the crystal."]}, "run_times": {"this_property": ["Our DFT code, r²SCAN single point (16 atoms, 48 k-points): 12 s on 4 vCPUs (AMD EPYC).", "Our DFT code, HSE06 single point with band energies (16 atoms, 54 k-points, bands at 1 k-point): 81 s on 16 vCPUs (AMD EPYC).", "Our DFT code, r²SCAN single point with band energies (16 atoms, 96 k-points, bands at 4 k-points): 17 s on 4 vCPUs (AMD EPYC).", "Our DFT code, r²SCAN DFPT Γ-point phonons, permittivity and Born charges with their ground state (16 atoms, 72 k-points, further k-points of its own for the field's response): 51 s on 16 vCPUs (AMD EPYC).", "pydefect, finite-size charge corrections, 11 runs: 2 to 3 s each on 4 vCPUs, summing to 23 s.", "Our DFT code, r²SCAN single point, 5 runs (1 k-point): from 48 s (65 atoms, charged cell) to 1.7 min (65 atoms, spin-polarised, charged cell) on 4 vCPUs (Intel Xeon), summing to 5.2 min.", "Our DFT code, r²SCAN single point with band energies (16 atoms, 96 k-points, bands at 14 k-points): 37 s on 4 vCPUs (Intel Xeon).", "Its runs, timed or not, include those on the perfect crystal, and any on an element, but not those behind its hull of competing phases."]}}